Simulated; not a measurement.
{"series": "Gases through monolayer h-BN with no defect", "what_changes": "the gas", "about": "These values are gathered from the members' own records, and the series may have further members that aren't given here. A pair of members is compared in the methods that have both. The methods disagree on it if two put it in opposite orders, each by more than any stated margin, and it's otherwise too close to tell if one is within that margin. Signs are counted likewise. A percentage is null where the mean size is within the margin. Agreement between methods doesn't show that they're right.", "quantities": [{"quantity": "the highest saddle on the lowest way through that was found, over the free gas and the empty sheet (negative where it's no barrier to a molecule that comes from the gas), in eV", "methods_and_checks": ["Plane-wave PAW DFT in VASP 6.6.1, on a neutral, free-standing sheet. r²SCAN+rVV10 (in TaS₂ and NbS₂, rev-vdW-DF2) relaxed the minima and paths, which the learned potential PET-MAD-S 1.6 proposed, and the other functionals are single points at its structures. Energies are static, with no zero-point terms. This kind missed four of its five marks against measurements, in r²SCAN+rVV10, one of them only for want of two rates. The barriers out of bilayer silica's cage for Ar, Kr and Xe are 1% under, 11% over and 22% over those that we infer from release temperatures on Ru (Zhong et al., Adv. Funct. Mater. 29, 1806583), so their rise from Ar to Xe is 57% too steep. Ten wells on graphene are 19% deeper in all than values scaled from graphite's, and neon's twice as deep. Three wells' heights are within 4%. Of twelve measured limits on rates through perfect sheets, ten are met, and for two we have no rate. We found no measured barrier for a known vacancy, boundary or hole, so those are unchecked. The search can miss a lower path or minimum. Eight random cases were searched again, harder and from another seed: seven gave the same within 2 meV, and one a top 16% higher. In cells 1.8 times as large, three cases on graphene and h-BN had tops and wells within 7%. The other functionals are at the main one's lattice constant, so part of their spread is strain. In graphene and h-BN, RPBE gains about 0.8 eV for each Å by which the sheet's bonds lengthen in all, which can be most of a low barrier, and rev-vdW-DF2 a third of that. On the chalcogenides that turns the relaxations' noise into up to 0.01 eV, or all of helium's well. "], "members": [{"member": "H₂", "note": "There is no barrier to give, as the learned potential found no way on which the gas came through whole and left the sheet's atoms in their places. DFT didn't test that."}, {"member": "He", "r²SCAN+rVV10": 9.18, "HSE06+D3(BJ)": 9.12, "rev-vdW-DF2": 8.98, "RPBE+D3(0)": 9.14}, {"member": "Ne", "r²SCAN+rVV10": 11.99, "HSE06+D3(BJ)": 12.42, "rev-vdW-DF2": 11.64, "RPBE+D3(0)": 11.53}, {"member": "Ar", "r²SCAN+rVV10": 13.51, "HSE06+D3(BJ)": 13.92, "rev-vdW-DF2": 12.93, "RPBE+D3(0)": 12.7}], "agreement": {"margin": 0.05, "all methods": {"on_each_member's_sign": {"agree": 3, "disagree": 0}, "on_each_pair's_order": {"agree": 3, "disagree": 0}}, "HSE06+D3(BJ) against r²SCAN+rVV10": {"on_each_member's_sign": {"agree": 3, "disagree": 0}, "on_each_pair's_order": {"agree": 3, "disagree": 0}, "mean_difference": 0.26, "mean_absolute_difference_as_percent_of_the_mean_size": 2.6, "mean_absolute_difference_in_changes_between_members_as_percent_of_their_mean_size": 11.3}, "rev-vdW-DF2 against r²SCAN+rVV10": {"on_each_member's_sign": {"agree": 3, "disagree": 0}, "on_each_pair's_order": {"agree": 3, "disagree": 0}, "mean_difference": -0.377, "mean_absolute_difference_as_percent_of_the_mean_size": 3.3, "mean_absolute_difference_in_changes_between_members_as_percent_of_their_mean_size": 8.8}, "RPBE+D3(0) against r²SCAN+rVV10": {"on_each_member's_sign": {"agree": 3, "disagree": 0}, "on_each_pair's_order": {"agree": 3, "disagree": 0}, "mean_difference": -0.437, "mean_absolute_difference_as_percent_of_the_mean_size": 3.8, "mean_absolute_difference_in_changes_between_members_as_percent_of_their_mean_size": 17.8}}}, {"quantity": "the lowest unbonded minimum that was found at the opening before any hump of the way through, from above, over the free gas and the empty sheet (negative where it binds), in eV", "methods_and_checks": ["Plane-wave PAW DFT in VASP 6.6.1, on a neutral, free-standing sheet. r²SCAN+rVV10 (in TaS₂ and NbS₂, rev-vdW-DF2) relaxed the minima and paths, which the learned potential PET-MAD-S 1.6 proposed, and the other functionals are single points at its structures. Energies are static, with no zero-point terms. This kind missed four of its five marks against measurements, in r²SCAN+rVV10, one of them only for want of two rates. The barriers out of bilayer silica's cage for Ar, Kr and Xe are 1% under, 11% over and 22% over those that we infer from release temperatures on Ru (Zhong et al., Adv. Funct. Mater. 29, 1806583), so their rise from Ar to Xe is 57% too steep. Ten wells on graphene are 19% deeper in all than values scaled from graphite's, and neon's twice as deep. Three wells' heights are within 4%. Of twelve measured limits on rates through perfect sheets, ten are met, and for two we have no rate. We found no measured barrier for a known vacancy, boundary or hole, so those are unchecked. The search can miss a lower path or minimum. Eight random cases were searched again, harder and from another seed: seven gave the same within 2 meV, and one a top 16% higher. In cells 1.8 times as large, three cases on graphene and h-BN had tops and wells within 7%. The other functionals are at the main one's lattice constant, so part of their spread is strain. In graphene and h-BN, RPBE gains about 0.8 eV for each Å by which the sheet's bonds lengthen in all, which can be most of a low barrier, and rev-vdW-DF2 a third of that. On the chalcogenides that turns the relaxations' noise into up to 0.01 eV, or all of helium's well. "], "members": [{"member": "H₂", "r²SCAN+rVV10": -0.043, "HSE06+D3(BJ)": -0.056, "rev-vdW-DF2": -0.052, "RPBE+D3(0)": -0.059}, {"member": "He", "r²SCAN+rVV10": -0.015, "HSE06+D3(BJ)": -0.02, "rev-vdW-DF2": -0.021, "RPBE+D3(0)": -0.026}, {"member": "Ne", "r²SCAN+rVV10": -0.057, "HSE06+D3(BJ)": -0.029, "rev-vdW-DF2": -0.036, "RPBE+D3(0)": -0.034}, {"member": "Ar", "r²SCAN+rVV10": -0.096, "HSE06+D3(BJ)": -0.093, "rev-vdW-DF2": -0.09, "RPBE+D3(0)": -0.081}], "agreement": {"margin": 0.02, "all methods": {"on_each_member's_sign": {"agree": 3, "disagree": 0, "too_close_to_tell": 1}, "on_each_pair's_order": {"agree": 4, "disagree": 0, "too_close_to_tell": 2}}, "HSE06+D3(BJ) against r²SCAN+rVV10": {"on_each_member's_sign": {"agree": 3, "disagree": 0, "too_close_to_tell": 1}, "on_each_pair's_order": {"agree": 4, "disagree": 0, "too_close_to_tell": 2}, "mean_difference": 0.00325, "mean_absolute_difference_as_percent_of_the_mean_size": 23.2, "mean_absolute_difference_in_changes_between_members_as_percent_of_their_mean_size": 51.0}, "rev-vdW-DF2 against r²SCAN+rVV10": {"on_each_member's_sign": {"agree": 3, "disagree": 0, "too_close_to_tell": 1}, "on_each_pair's_order": {"agree": 4, "disagree": 0, "too_close_to_tell": 2}, "mean_difference": 0.003, "mean_absolute_difference_as_percent_of_the_mean_size": 19.9, "mean_absolute_difference_in_changes_between_members_as_percent_of_their_mean_size": 39.7}, "RPBE+D3(0) against r²SCAN+rVV10": {"on_each_member's_sign": {"agree": 3, "disagree": 0, "too_close_to_tell": 1}, "on_each_pair's_order": {"agree": 4, "disagree": 0, "too_close_to_tell": 2}, "mean_difference": 0.00275, "mean_absolute_difference_as_percent_of_the_mean_size": 30.8, "mean_absolute_difference_in_changes_between_members_as_percent_of_their_mean_size": 55.6}}}]}